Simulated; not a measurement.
{"formula": "Mn2(SO4)3", "space_group": "C2/c", "property": "Bader charges", "method": {"name": "r²SCAN+U (U = 1.7 eV on Mn), with Bader's analysis of the density", "program": "our DFT code", "known_error": "In our tests on over 100 crystals, our DFT code's and VASP's mean charges of an element differed by 0.01 e in the median, and by about 0.3 e at most, in perchlorates, where our DFT code's match a calculation with all the electrons."}, "notes": ["Sites are numbered by element in the order of the structure's list, and are given only where an element's atoms differ by 0.05 e or more.", "A Bader charge is not an oxidation state: in a salt it's usually smaller, and in an alloy it also counts how the atoms share the space.", "Our own script averages the atoms' charges, and gives any maximum of the density on a bond between two like atoms of a non-metal or metalloid to those atoms.", "The remaining notes are on the crystal's structure and ground state.", "In our tests on oxides, the gap in r²SCAN with a U missed measured ones by 0.5 eV on average, and was about as often too wide as too narrow.", "r²SCAN+U can choose the wrong magnetic order, or give one to a crystal that really has none."], "caution": "The crystal's structure or ground state is in some doubt; see the notes after the results.", "values": {"mean_charges_e": {"Mn": 1.96, "S": 4.1, "O": -1.35}, "charges_of_unlike_sites_e": {"S1": 4.15, "S2": 4.07, "O1": -1.34, "O2": -1.41, "O3": -1.35, "O4": -1.31, "O5": -1.35, "O6": -1.34}, "mean_basin_volumes_Å3": {"Mn": 8.7, "S": 3.5, "O": 15.2}}, "structure": {"cell": {"a": 13.096, "b": 8.309, "c": 9.036, "beta": 120.29}, "sites": [["Mn", "8f", 0.1183, 0.2501, 0.0384], ["S", "4e", 0, 0.0288, 0.25], ["S", "8f", 0.1454, 0.3934, 0.6616], ["O", "8f", 0.0201, 0.3671, 0.6191], ["O", "8f", 0.0571, 0.1247, 0.1779], ["O", "8f", 0.0937, 0.0747, 0.8851], ["O", "8f", 0.1688, 0.4291, 0.1916], ["O", "8f", 0.1712, 0.328, 0.5391], ["O", "8f", 0.2175, 0.3245, 0.8399]], "relaxed_in": "r²SCAN+U (U = 1.7 eV on Mn)", "starting_structure": "a calculated one from the Materials Project"}, "ground_state": {"method": "r²SCAN+U", "program": "our DFT code", "energy_above_hull_meV_per_atom": 42, "magnetic_order": "ferromagnetic"}, "notes_on_the_results": {"notes": ["The remaining notes are on the crystal's structure and ground state.", "The crystal lies 42 meV per atom above another structure of this formula, one from the Materials Project in space group P2_1/c.", "The gap depends on the magnetic order: on the k-points of the final runs in r²SCAN+U, an order with opposed spins at +3.0 meV per Mn has a gap about 0.4 eV wider than the given order's."]}, "run_times": {"this_property": ["Our DFT code, r²SCAN+U single point with Bader charges (34 atoms, 96 k-points, spin-polarised): 61 s on 16 vCPUs (AMD EPYC)."]}}